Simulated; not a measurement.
{"series": "Permittivity and gap: perovskite SrTiO₃ with 4 Ba for Sr in 8 formula units, with its cations in a quasi-random order, as a (001) film under biaxial strain", "what_changes": "the strain", "about": "These values are gathered from the members' own records, and the series may have further members that aren't given here. A pair of members is compared in the methods that have both. The methods disagree on it if two put it in opposite orders, each by more than any stated margin, and it's otherwise too close to tell if one is within that margin. Signs are counted likewise. A percentage is null where the mean size is within the margin. Agreement between methods doesn't show that they're right.", "quantities": [{"quantity": "1000 over the static permittivity normal to the film", "methods_and_checks": ["DFT in VASP at 0 K, in small ordered cells, from structures that the learned potential PET-MAD proposed. Each functional has its own relaxations. A ferroelectric cell's permittivity is that of one frozen domain. So a dopant or strain that makes it more polar can lower it here, and yet raise it at room temperature, by bringing the Curie point nearer. No such permittivity has a check against measurements. Of the checks against measurements that bear on such cells, r²SCAN+rVV10 passed 2 and missed 4, as the members' records say. It missed the check of changes with doping and alloying. A doped cell is one arrangement in one shape of cell, either of which can decide the sign of a change. Undoped SrTiO₃ is slightly ferroelectric here in r²SCAN+rVV10 and PBEsol, but not in the LDA, so a change that undoes this can raise its permittivity. The real crystal isn't polar even when cold, because of its ions' quantum motion, which is left out here."], "members": [{"member": "−3%", "note": "As the cell repeats, its added Ba atoms form an endless network of sites under 4 Å apart. By formal charges, its ions' shifts give a polarisation in µC/cm² of 34.1 in r²SCAN+rVV10, 37.3 in PBEsol and 32.9 in the LDA. Its own record lists a doubt.", "r²SCAN+rVV10": 44.4, "PBEsol": 43.5, "LDA": 37.7}, {"member": "−2%", "note": "As the cell repeats, its added Ba atoms form an endless network of sites under 4 Å apart. By formal charges, its ions' shifts give a polarisation in µC/cm² of 25.7 in r²SCAN+rVV10, 27.3 in PBEsol and 23.8 in the LDA. Its own record lists a doubt.", "r²SCAN+rVV10": 35.0, "PBEsol": 33.4, "LDA": 28.3}, {"member": "−1%", "note": "As the cell repeats, its added Ba atoms form an endless network of sites under 4 Å apart. By formal charges, its ions' shifts give a polarisation in µC/cm² of 19.4 in r²SCAN+rVV10, 20.6 in PBEsol and 16.7 in the LDA. Its own record lists a doubt.", "r²SCAN+rVV10": 26.0, "PBEsol": 24.7, "LDA": 18.0}, {"member": "0%", "note": "As the cell repeats, its added Ba atoms form an endless network of sites under 4 Å apart. By formal charges, its ions' shifts give a polarisation in µC/cm² of 18.1 in r²SCAN+rVV10, 18.9 in PBEsol and 12.4 in the LDA. Its own record lists a doubt.", "r²SCAN+rVV10": 9.7, "PBEsol": 9.3, "LDA": 4.0}, {"member": "+1%", "note": "As the cell repeats, its added Ba atoms form an endless network of sites under 4 Å apart. By formal charges, its ions' shifts give a polarisation in µC/cm² of 21.8 in r²SCAN+rVV10, 22.7 in PBEsol and 18.7 in the LDA. Its own record lists a doubt.", "r²SCAN+rVV10": 3.3, "PBEsol": 3.2, "LDA": 4.7}, {"member": "+2%", "note": "As the cell repeats, its added Ba atoms form an endless network of sites under 4 Å apart. By formal charges, its ions' shifts give a polarisation in µC/cm² of 26.9 in r²SCAN+rVV10, 27.9 in PBEsol and 24.8 in the LDA. Its own record lists a doubt.", "r²SCAN+rVV10": 9.3, "PBEsol": 9.0, "LDA": 10.5}, {"member": "+3%", "note": "As the cell repeats, its added Ba atoms form an endless network of sites under 4 Å apart. By formal charges, its ions' shifts give a polarisation in µC/cm² of 31.6 in r²SCAN+rVV10, 32.7 in PBEsol and 30.2 in the LDA. Its own record lists a doubt.", "r²SCAN+rVV10": 14.9, "PBEsol": 14.4, "LDA": 16.0}], "agreement": {"margin": 0.5, "all methods": {"on_each_member's_sign": {"agree": 7, "disagree": 0}, "on_each_pair's_order": {"agree": 19, "disagree": 1, "too_close_to_tell": 1}}, "PBEsol against r²SCAN+rVV10": {"on_each_member's_sign": {"agree": 7, "disagree": 0}, "on_each_pair's_order": {"agree": 20, "disagree": 0, "too_close_to_tell": 1}, "mean_difference": -0.729, "mean_absolute_difference_as_percent_of_the_mean_size": 3.6, "mean_absolute_difference_in_changes_between_members_as_percent_of_their_mean_size": 3.7}, "LDA against r²SCAN+rVV10": {"on_each_member's_sign": {"agree": 7, "disagree": 0}, "on_each_pair's_order": {"agree": 19, "disagree": 1, "too_close_to_tell": 1}, "mean_difference": -3.34, "mean_absolute_difference_as_percent_of_the_mean_size": 21.6, "mean_absolute_difference_in_changes_between_members_as_percent_of_their_mean_size": 27.1}}}, {"quantity": "1000 over the mean static permittivity", "methods_and_checks": ["DFT in VASP at 0 K, in small ordered cells, from structures that the learned potential PET-MAD proposed. Each functional has its own relaxations. A ferroelectric cell's permittivity is that of one frozen domain. So a dopant or strain that makes it more polar can lower it here, and yet raise it at room temperature, by bringing the Curie point nearer. No such permittivity has a check against measurements. Of the checks against measurements that bear on such cells, r²SCAN+rVV10 passed 2 and missed 4, as the members' records say. It missed the check of changes with doping and alloying. A doped cell is one arrangement in one shape of cell, either of which can decide the sign of a change. Undoped SrTiO₃ is slightly ferroelectric here in r²SCAN+rVV10 and PBEsol, but not in the LDA, so a change that undoes this can raise its permittivity. The real crystal isn't polar even when cold, because of its ions' quantum motion, which is left out here."], "members": [{"member": "−3%", "note": "As the cell repeats, its added Ba atoms form an endless network of sites under 4 Å apart. By formal charges, its ions' shifts give a polarisation in µC/cm² of 34.1 in r²SCAN+rVV10, 37.3 in PBEsol and 32.9 in the LDA. Its own record lists a doubt.", "r²SCAN+rVV10": 20.8, "PBEsol": 20.4, "LDA": 21.7}, {"member": "−2%", "note": "As the cell repeats, its added Ba atoms form an endless network of sites under 4 Å apart. By formal charges, its ions' shifts give a polarisation in µC/cm² of 25.7 in r²SCAN+rVV10, 27.3 in PBEsol and 23.8 in the LDA. Its own record lists a doubt.", "r²SCAN+rVV10": 12.5, "PBEsol": 11.9, "LDA": 14.4}, {"member": "−1%", "note": "As the cell repeats, its added Ba atoms form an endless network of sites under 4 Å apart. By formal charges, its ions' shifts give a polarisation in µC/cm² of 19.4 in r²SCAN+rVV10, 20.6 in PBEsol and 16.7 in the LDA. Its own record lists a doubt.", "r²SCAN+rVV10": 3.1, "PBEsol": 2.9, "LDA": 6.7}, {"member": "0%", "note": "As the cell repeats, its added Ba atoms form an endless network of sites under 4 Å apart. By formal charges, its ions' shifts give a polarisation in µC/cm² of 18.1 in r²SCAN+rVV10, 18.9 in PBEsol and 12.4 in the LDA. Its own record lists a doubt.", "r²SCAN+rVV10": 9.2, "PBEsol": 8.8, "LDA": 3.8}, {"member": "+1%", "note": "As the cell repeats, its added Ba atoms form an endless network of sites under 4 Å apart. By formal charges, its ions' shifts give a polarisation in µC/cm² of 21.8 in r²SCAN+rVV10, 22.7 in PBEsol and 18.7 in the LDA. Its own record lists a doubt.", "r²SCAN+rVV10": 7.4, "PBEsol": 6.9, "LDA": 8.0}, {"member": "+2%", "note": "As the cell repeats, its added Ba atoms form an endless network of sites under 4 Å apart. By formal charges, its ions' shifts give a polarisation in µC/cm² of 26.9 in r²SCAN+rVV10, 27.9 in PBEsol and 24.8 in the LDA. Its own record lists a doubt.", "r²SCAN+rVV10": 15.9, "PBEsol": 15.0, "LDA": 14.9}, {"member": "+3%", "note": "As the cell repeats, its added Ba atoms form an endless network of sites under 4 Å apart. By formal charges, its ions' shifts give a polarisation in µC/cm² of 31.6 in r²SCAN+rVV10, 32.7 in PBEsol and 30.2 in the LDA. Its own record lists a doubt.", "r²SCAN+rVV10": 22.3, "PBEsol": 20.8, "LDA": 20.5}], "agreement": {"margin": 0.4, "all methods": {"on_each_member's_sign": {"agree": 7, "disagree": 0}, "on_each_pair's_order": {"agree": 18, "disagree": 3}}, "PBEsol against r²SCAN+rVV10": {"on_each_member's_sign": {"agree": 7, "disagree": 0}, "on_each_pair's_order": {"agree": 20, "disagree": 0, "too_close_to_tell": 1}, "mean_difference": -0.643, "mean_absolute_difference_as_percent_of_the_mean_size": 4.9, "mean_absolute_difference_in_changes_between_members_as_percent_of_their_mean_size": 5.6}, "LDA against r²SCAN+rVV10": {"on_each_member's_sign": {"agree": 7, "disagree": 0}, "on_each_pair's_order": {"agree": 18, "disagree": 3}, "mean_difference": -0.171, "mean_absolute_difference_as_percent_of_the_mean_size": 16.7, "mean_absolute_difference_in_changes_between_members_as_percent_of_their_mean_size": 39.8}}}, {"quantity": "the permittivity between fields of ±1 MV/cm normal to the film", "methods_and_checks": ["DFT in VASP at 0 K, in small ordered cells, from structures that the learned potential PET-MAD proposed. Each functional has its own relaxations. Of the checks against measurements that bear on such cells, r²SCAN+rVV10 passed none and missed 1, as the members' records say. A doped cell is one arrangement in one shape of cell, either of which can decide the sign of a change."], "members": [{"member": "−3%", "note": "As the cell repeats, its added Ba atoms form an endless network of sites under 4 Å apart. Its own record lists a doubt.", "r²SCAN+rVV10": 22.5, "PBEsol": 23.0, "LDA": 26.7}, {"member": "−2%", "note": "As the cell repeats, its added Ba atoms form an endless network of sites under 4 Å apart. Its own record lists a doubt.", "r²SCAN+rVV10": 28.5, "PBEsol": 30.0, "LDA": 35.5}, {"member": "−1%", "note": "As the cell repeats, its added Ba atoms form an endless network of sites under 4 Å apart. Its own record lists a doubt.", "r²SCAN+rVV10": 38.7, "PBEsol": 40.6, "LDA": 59.7}, {"member": "0%", "note": "As the cell repeats, its added Ba atoms form an endless network of sites under 4 Å apart. The field switches it in every functional. Its own record lists a doubt.", "r²SCAN+rVV10": 273.0, "PBEsol": 282.0, "LDA": 256.0}, {"member": "+1%", "note": "As the cell repeats, its added Ba atoms form an endless network of sites under 4 Å apart. Its own record lists a doubt.", "r²SCAN+rVV10": 163.0, "PBEsol": 167.0, "LDA": 150.0}, {"member": "+2%", "note": "As the cell repeats, its added Ba atoms form an endless network of sites under 4 Å apart. Its own record lists a doubt.", "r²SCAN+rVV10": 99.1, "PBEsol": 102.0, "LDA": 88.9}, {"member": "+3%", "note": "As the cell repeats, its added Ba atoms form an endless network of sites under 4 Å apart. Its own record lists a doubt.", "r²SCAN+rVV10": 65.7, "PBEsol": 68.0, "LDA": 61.6}], "agreement": {"margin": 7.7, "all methods": {"on_each_member's_sign": {"agree": 7, "disagree": 0}, "on_each_pair's_order": {"agree": 19, "disagree": 0, "too_close_to_tell": 2}}, "PBEsol against r²SCAN+rVV10": {"on_each_member's_sign": {"agree": 7, "disagree": 0}, "on_each_pair's_order": {"agree": 20, "disagree": 0, "too_close_to_tell": 1}, "mean_difference": 3.16, "mean_absolute_difference_as_percent_of_the_mean_size": 3.2, "mean_absolute_difference_in_changes_between_members_as_percent_of_their_mean_size": 2.9}, "LDA against r²SCAN+rVV10": {"on_each_member's_sign": {"agree": 7, "disagree": 0}, "on_each_pair's_order": {"agree": 19, "disagree": 0, "too_close_to_tell": 2}, "mean_difference": -1.73, "mean_absolute_difference_as_percent_of_the_mean_size": 11.1, "mean_absolute_difference_in_changes_between_members_as_percent_of_their_mean_size": 15.6}}}, {"quantity": "the gap, in eV", "methods_and_checks": ["DFT in VASP at 0 K, in small ordered cells, from structures that the learned potential PET-MAD proposed. Each functional has its own relaxations, but for the hybrids and any G₀W₀, which are on the r²SCAN+rVV10 structures. Of the checks against measurements that bear on such cells, HSE06 passed 1 and missed none, as the members' records say. A doped cell is one arrangement in one shape of cell, either of which can decide the sign of a change."], "members": [{"member": "−3%", "note": "As the cell repeats, its added Ba atoms form an endless network of sites under 4 Å apart. Its own record lists a doubt.", "r²SCAN+rVV10": 2.34, "PBEsol": 1.94, "LDA": 1.92, "HSE06": 3.48, "dielectric-dependent hybrid": 3.52}, {"member": "−2%", "note": "As the cell repeats, its added Ba atoms form an endless network of sites under 4 Å apart. Its own record lists a doubt.", "r²SCAN+rVV10": 2.3, "PBEsol": 1.9, "LDA": 1.89, "HSE06": 3.43, "dielectric-dependent hybrid": 3.41}, {"member": "−1%", "note": "As the cell repeats, its added Ba atoms form an endless network of sites under 4 Å apart. Its own record lists a doubt.", "r²SCAN+rVV10": 2.27, "PBEsol": 1.87, "LDA": 1.86, "HSE06": 3.38, "dielectric-dependent hybrid": 3.33}, {"member": "0%", "note": "As the cell repeats, its added Ba atoms form an endless network of sites under 4 Å apart. Its own record lists a doubt.", "r²SCAN+rVV10": 2.51, "PBEsol": 2.12, "LDA": 1.95, "HSE06": 3.62, "dielectric-dependent hybrid": 3.58}, {"member": "+1%", "note": "As the cell repeats, its added Ba atoms form an endless network of sites under 4 Å apart. Its own record lists a doubt.", "r²SCAN+rVV10": 2.5, "PBEsol": 2.1, "LDA": 1.99, "HSE06": 3.61, "dielectric-dependent hybrid": 3.6}, {"member": "+2%", "note": "As the cell repeats, its added Ba atoms form an endless network of sites under 4 Å apart. Its own record lists a doubt.", "r²SCAN+rVV10": 2.61, "PBEsol": 2.21, "LDA": 2.11, "HSE06": 3.73, "dielectric-dependent hybrid": 3.78}, {"member": "+3%", "note": "As the cell repeats, its added Ba atoms form an endless network of sites under 4 Å apart. Its own record lists a doubt.", "r²SCAN+rVV10": 2.73, "PBEsol": 2.33, "LDA": 2.23, "HSE06": 3.86, "dielectric-dependent hybrid": 3.96}], "agreement": {"margin": 0.02, "all methods": {"on_each_member's_sign": {"agree": 7, "disagree": 0}, "on_each_pair's_order": {"agree": 20, "disagree": 0, "too_close_to_tell": 1}}, "PBEsol against r²SCAN+rVV10": {"on_each_member's_sign": {"agree": 7, "disagree": 0}, "on_each_pair's_order": {"agree": 20, "disagree": 0, "too_close_to_tell": 1}, "mean_difference": -0.399, "mean_absolute_difference_as_percent_of_the_mean_size": 16.2, "mean_absolute_difference_in_changes_between_members_as_percent_of_their_mean_size": 1.4}, "LDA against r²SCAN+rVV10": {"on_each_member's_sign": {"agree": 7, "disagree": 0}, "on_each_pair's_order": {"agree": 20, "disagree": 0, "too_close_to_tell": 1}, "mean_difference": -0.473, "mean_absolute_difference_as_percent_of_the_mean_size": 19.2, "mean_absolute_difference_in_changes_between_members_as_percent_of_their_mean_size": 33.6}, "HSE06 against r²SCAN+rVV10": {"on_each_member's_sign": {"agree": 7, "disagree": 0}, "on_each_pair's_order": {"agree": 20, "disagree": 0, "too_close_to_tell": 1}, "mean_difference": 1.12, "mean_absolute_difference_as_percent_of_the_mean_size": 45.5, "mean_absolute_difference_in_changes_between_members_as_percent_of_their_mean_size": 6.9}, "dielectric-dependent hybrid against r²SCAN+rVV10": {"on_each_member's_sign": {"agree": 7, "disagree": 0}, "on_each_pair's_order": {"agree": 20, "disagree": 0, "too_close_to_tell": 1}, "mean_difference": 1.13, "mean_absolute_difference_as_percent_of_the_mean_size": 45.9, "mean_absolute_difference_in_changes_between_members_as_percent_of_their_mean_size": 36.9}}}]}